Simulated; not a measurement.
{"formula": "Ge2As2O7", "space_group": "P-1", "property": "refractive index and optical absorption", "method": {"name": "r²SCAN by independent particles, moved to HSE06's gap, without excitons, local fields, phonons or spin–orbit coupling", "program": "dft", "known_error": "In our tests on 54 crystals with direct gaps over 1.2 eV, it missed the refractive index measured below the gap by 3% on average, while Abbe numbers were about a quarter too high, and absorption near the edge was often only half the measured."}, "notes": ["Coordinates of k are in the reciprocal axes of the conventional cell.", "The remaining notes are on the crystal's structure and ground state.", "The gap in r²SCAN is typically 20 to 30% too narrow, by our tests."], "values": {"refractive_index_at_long_wavelengths": 1.74, "electronic_permittivity": 3.03, "refractive_index_at_589_nm": 1.77, "refractive_index_at_589_nm_by_polarisation": {"at 31° from c": 1.75, "at 30° from a": 1.77, "at 42° from b": 1.79}, "birefringence_at_long_wavelengths": 0.035, "birefringence_at_589_nm": 0.038, "abbe_number": 36, "onset_of_direct_absorption_at_1_per_μm_eV": 5.39, "onset_above_band_gap_eV": 0.14, "onset_of_direct_absorption_at_10_per_μm_eV": 5.58, "direct_absorption_at_589_nm_per_μm": 0, "efficiency_of_an_ideal_solar_cell_0.5_μm_thick_by_direct_absorption_percent": 0.0}, "structure": {"cell": {"a": 7.208, "b": 7.576, "c": 13.385, "alpha": 85.92, "beta": 80.72, "gamma": 80.21}, "sites": [["Ge", "2i", 0.0601, 0.4609, 0.1354], ["Ge", "2i", 0.2482, 0.8084, 0.6025], ["Ge", "2i", 0.2961, 0.9676, 0.7953], ["Ge", "2i", 0.332, 0.6142, 0.3979], ["As", "2i", 0.0765, 0.2085, 0.6442], ["As", "2i", 0.0848, 0.7982, 0.9955], ["As", "2i", 0.19, 0.2698, 0.334], ["As", "2i", 0.4097, 0.3606, 0.8186], ["O", "2i", 0.051, 0.2468, 0.0975], ["O", "2i", 0.0753, 0.0673, 0.7602], ["O", "2i", 0.0651, 0.6845, 0.647], ["O", "2i", 0.1553, 0.3991, 0.8257], ["O", "2i", 0.1683, 0.0289, 0.5594], ["O", "2i", 0.1701, 0.7944, 0.3555], ["O", "2i", 0.2088, 0.4334, 0.2283], ["O", "2i", 0.1786, 0.5726, 0.0299], ["O", "2i", 0.2227, 0.422, 0.4232], ["O", "2i", 0.2889, 0.8368, 0.909], ["O", "2i", 0.3973, 0.686, 0.507], ["O", "2i", 0.3911, 0.8193, 0.6971], ["O", "2i", 0.4435, 0.1228, 0.8075], ["O", "2i", 0.4539, 0.417, 0.6862]], "relaxed_in": "r²SCAN", "starting_structure": "a calculated one from the Alexandria database"}, "ground_state": {"method": "r²SCAN", "program": "dft", "energy_above_hull_meV_per_atom": 76, "magnetic_order": "none"}, "notes_on_the_results": {"notes": ["Every transition is moved up by 0.92 eV, which makes the least direct gap 5.28 eV, as in HSE06. The band gap in HSE06 is 5.25 eV, and without phonons nothing is absorbed between the two.", "The transition across r²SCAN's least direct gap, at a point near k = (0.5, 0.31, 0.52), is weak: its Kane energy 2|p|²/m is 0.03 eV, as a mean over polarisations. The first transition at that point whose mean Kane energy is 1 eV or more lies 0.76 eV higher.", "Some polarisation reaches 1 per μm at 5.34 eV, and at 5.43 eV all of them do, a spread of 0.10 eV. The first polarisation lies at 31° from a and the last at 42° from b, 89° apart.", "Up to 12 eV, the mean ε₂, smoothed by 0.1 eV, has peaks of 3.3 at 7.3 eV and 2.8 at 10.0 eV.", "The onsets share the error of HSE06's gap. In our tests on crystals other than halides to which it gave 4 to 6 eV, HSE06 missed 14 measured band gaps by 0.4 eV on average, nearly always too narrow, and 28 edges of absorption by as much, either way."]}, "run_times": {"this_property": ["HSE06 single point with band energies (44 atoms, 8 k-points, bands at 7 k-points): 89 s on 32 vCPUs (Intel Xeon).", "r²SCAN single point with independent-particle optics (44 atoms, 32 k-points, 8-point k-mesh for the optics, 345 bands, k·p interpolation between the k-points): 1.7 min on 16 vCPUs (Intel Xeon).", "r²SCAN single point with independent-particle optics (44 atoms, 32 k-points, 1 k-point for the optics, 80 empty bands): 60 s on 16 vCPUs (Intel Xeon).", "Together these used 91 vCPU-minutes."]}}